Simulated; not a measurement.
{"formula": "MgCu4Sb", "space_group": "F-43m", "property": "Bader charges", "method": {"name": "r²SCAN, with Bader's analysis of the density", "program": "our DFT code", "known_error": "In our tests on over 100 crystals, our DFT code's and VASP's mean charges of an element differed by 0.01 e in the median, and by about 0.3 e at most, in perchlorates, where our DFT code's match a calculation with all the electrons."}, "notes": ["A Bader charge is not an oxidation state: in a salt it's usually smaller, and in an alloy it also counts how the atoms share the space.", "Our own script averages the atoms' charges, and gives any maximum of the density on a bond between two like atoms of a non-metal or metalloid to those atoms.", "Electrons between the atoms, as in an electride, count as an atom's unless the density has a maximum there.", "The values leave out spin–orbit coupling."], "structure": {"cell": {"a": 7.053}, "sites": [["Mg", "4a", 0, 0, 0], ["Cu", "16e", 0.6257, 0.6257, 0.6257], ["Sb", "4c", 0.25, 0.25, 0.25]], "relaxed_in": "r²SCAN", "starting_structure": "a calculated one from the Alexandria database"}, "values": {"mean_charges_e": {"Mg": 1.6, "Cu": -0.3, "Sb": -0.41}, "mean_basin_volumes_Å3": {"Mg": 6.0, "Cu": 14.3, "Sb": 24.6}}, "ground_state": {"method": "r²SCAN", "program": "our DFT code", "energy_above_hull_meV_per_atom": 122, "magnetic_order": "none"}, "run_times": {"this_property": ["Our DFT code, r²SCAN single point with Bader charges (6 atoms, 1,024 k-points): 15 s on 4 vCPUs (Intel Xeon)."]}}